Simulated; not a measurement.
{"formula": "Sr2RhIr3Ga4", "space_group": "P-4m2", "property": "relaxed structure and formation energy", "method": {"name": "r²SCAN", "program": "our DFT code", "known_error": "On alloys and other crystals with few anions or none in our tests, it missed measured formation enthalpies by 0.05 eV per atom and volumes by 1.5% on average. Its competing phases and elements may have used any of our builds. Put on one zero, their energies agreed within 0.13 meV per atom in nine of ten, but about one magnetic run in fifty ended in another state."}, "notes": ["A learned potential took the relaxation's first steps, and DFT finished it. No distortion of lower symmetry was looked for, except any that an order of spins or orbitals brings, so the crystal may be unstable against one.", "The values with spin–orbit coupling rest on a further run, with no atom moved. All the others leave it out. In our tests on six compounds, our DFT code and VASP differed by 0.01 eV per atom on average in the coupling's effect on the formation energy.", "The hull is built from a list of measured and predicted phases of these elements, in the same method. Most of those were relaxed by a learned potential and then loosely by DFT, which in a few left the potential's cell as it was.", "In our tests the cohesive energies of 22 transition metals missed by 0.4 eV per atom on average, and a compound carries its elements' errors in proportion.", "The states at the Fermi level are averaged over about 0.1 eV.", "A label such as Ir1 counts that element's sites, in the structure's order.", "The formation energy is relative to fcc Sr (ferromagnetic in r²SCAN, unlike the real metal; the moments lower that metal by about 8 meV per Sr atom), fcc Rh, fcc Ir and α-Ga.", "Our list of phases has no other structure of this formula, so none was compared."], "values": {"formation_energy_eV_per_atom": -0.662, "energy_above_hull_meV_per_atom": 35, "cohesive_energy_eV_per_atom": 4.84, "band_gap_eV": 0.0, "states_at_fermi_level_per_eV_per_atom": 0.35, "unenhanced_sommerfeld_coefficient_mJ_per_K2_per_mol_of_atoms": 0.83, "density_g_per_cm3": 9.9, "volume_Å3_per_atom": 19.01, "magnetic_order": "none", "formation_energy_with_spin_orbit_eV_per_atom": -0.643, "band_gap_with_spin_orbit_eV": 0.0, "states_at_fermi_level_with_spin_orbit_per_eV_per_atom": 0.36, "dimensions_of_bonding": 3, "is_polar": false, "nearest_neighbours_Å": {"Ir–Ga": 2.49, "Rh–Ga": 2.49, "Sr–Rh": 3.26}, "neighbours": {"Sr": "2 Rh at 3.26 Å, 6 Ir (2 at 3.26 and 4 at 3.35 Å) and 8 Ga (4 at 3.30 and 4 at 3.39 Å)", "Rh": "4 Ga at 2.49 Å, 4 Ir at 3.07 Å and 4 Sr at 3.26 Å [distorted cuboctahedron]", "Ir1": "4 Ga at 2.49 Å, 4 Rh at 3.07 Å and 4 Sr at 3.26 Å [distorted cuboctahedron]", "Ir2": "5 Ga (4 at 2.52 and 1 at 2.54 Å) and 4 Sr at 3.35 Å", "Ga1 and Ga2": "4 Ir at 2.52 Å, 4 Ga at 3.07 Å and 4 Sr at 3.39 Å", "Ga3": "2 Rh at 2.49 Å, 3 Ir (2 at 2.49 and 1 at 2.54 Å) and 4 Sr at 3.30 Å"}, "shortest_distances_of_other_pairs_Å": {"Ir–Ir": 3.99}, "lowest_mixture_of_other_formulas": [{"formula": "SrIr2Ga2", "space_group": "Fddd", "share_of_atoms": 0.75, "formation_energy_eV_per_atom": -0.674, "structure_is_by_analogy": true}, {"formula": "SrRh2Ga2", "space_group": "Fddd", "share_of_atoms": 0.25, "formation_energy_eV_per_atom": -0.768, "structure_is_from": "the Materials Project"}], "energy_above_that_mixture_meV_per_atom": 35}, "structure": {"cell": {"a": 4.34, "c": 10.095}, "sites": [["Sr", "2g", 0, 0.5, 0.2414], ["Rh", "1a", 0, 0, 0], ["Ir", "1b", 0.5, 0.5, 0], ["Ir", "2g", 0, 0.5, 0.6263], ["Ga", "1c", 0.5, 0.5, 0.5], ["Ga", "1d", 0, 0, 0.5], ["Ga", "2g", 0, 0.5, 0.8783]], "relaxed_in": "r²SCAN", "before_relaxation": {"source": "a calculated one from the Alexandria database", "space_group": "P-4m2", "cell": {"a": 4.366, "c": 10.246}, "sites": [["Sr", "2g", 0, 0.5, 0.2412], ["Rh", "1a", 0, 0, 0], ["Ir", "1b", 0.5, 0.5, 0], ["Ir", "2g", 0, 0.5, 0.6272], ["Ga", "1c", 0.5, 0.5, 0.5], ["Ga", "1d", 0, 0, 0.5], ["Ga", "2g", 0, 0.5, 0.8773]]}}, "notes_on_the_results": {"notes": ["No lower state came from starting with parallel or opposed spins."]}, "run_times": {"relaxation_and_ground_state": ["The learned potential PET-MAD, first guess at the structure, which DFT may not use (10 atoms): 9 s on 4 vCPUs (Intel Xeon).", "Our DFT code, r²SCAN single point, 9 runs (10 atoms): from 11 s (192 k-points, light settings) to 36 s (192 k-points, spin-polarised, light settings) on 4 vCPUs, summing to 3.5 min.", "Our DFT code, r²SCAN single point, 3 runs (20 atoms, spin-polarised, light settings): from 19 s (98 k-points) to 27 s (96 k-points) on 16 vCPUs (AMD EPYC), summing to 67 s.", "Our DFT code, r²SCAN relaxation (10 atoms, 196 k-points, 5 steps): 30 s on 4 vCPUs (AMD EPYC).", "Our DFT code, r²SCAN single point with band energies (10 atoms, 256 k-points, bands at 126 k-points): 19 s on 16 vCPUs (AMD EPYC).", "Our DFT code, r²SCAN single point with density of states (10 atoms, 147 k-points, 1,176-point k-mesh for the density of states): 33 s on 4 vCPUs (AMD EPYC).", "Our DFT code, r²SCAN+SOC single point with density of states (10 atoms, 147 k-points, 1,176-point k-mesh for the density of states): 46 s on 16 vCPUs (AMD EPYC).", "Together these used 54 vCPU-minutes."]}}